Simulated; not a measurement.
{"formula": "NiFeTe2", "space_group": "P-4m2", "property": "magnetic ground state among collinear orders", "method": {"name": "r²SCAN+rVV10", "program": "dft", "known_error": "On metals of V to Ni other than oxides and halides in our tests, it told rightly whether a magnet has a net moment or is an antiferromagnet in 82 of 96, made strong magnets' net moments 14% too large on average, and gave moments to 13 of 22 that have no magnetic order. Its competing phases and elements may have used any of our builds. Put on one zero, their energies agreed within 0.13 meV per atom in nine of ten, but about one magnetic run in fifty ended in another state."}, "notes": ["The moments are spins alone, and a site's is that within a sphere whose radius is about 0.4 of its atom's shortest bond.", "The values with spin–orbit coupling rest on a further run, with no atom moved and the spins started along c. All the others leave it out.", "Plain r²SCAN's moments in the antiferromagnetic metals that we tested were about right where the measured ones are large, but 1 to 2 μB too high where those are about 2 μB or less. Plain r²SCAN also gives moments, small or large, to many metals that have no magnetic order."], "caution": "Some of these results are doubtful; see the notes after them.", "structure": {"cell": {"a": 3.8, "c": 6.243}, "sites": [["Ni", "1a", 0, 0, 0], ["Fe", "1b", 0.5, 0.5, 0], ["Te", "2g", 0, 0.5, 0.2733]], "relaxed_in": "r²SCAN+rVV10", "starting_structure": "a calculated one from the Alexandria database"}, "values": {"magnetic_order": "antiferromagnetic", "kind_of_order_is_decided_in_this_method": true, "net_moment_μB_per_formula_unit": 0.0, "site_moments_μB": {"Fe": [3.03, -3.03]}, "with_spin_orbit": {"sizes_of_spin_moments_μB": {"Ni": 0.0, "Fe": 3.03}, "net_spin_moment_μB_per_formula_unit": 0.0}, "without_it_on_the_same_k_points": {"sizes_of_spin_moments_μB": {"Ni": 0.28, "Fe": 3.02}, "net_spin_moment_μB_per_formula_unit": 0.42}, "list_of_orders": [{"order": "the ground state's order (spins opposed in all of the Fe–Fe pairs at 3.75 Å and all at 6.37 Å)", "energy_meV_per_magnetic_atom": -146}, {"order": "spins opposed in all of the Fe–Fe pairs at 3.75 Å and half at 6.37 Å", "energy_meV_per_magnetic_atom": -138}, {"order": "spins opposed in half of the Fe–Fe pairs at 3.75 Å and all at 6.37 Å", "energy_meV_per_magnetic_atom": -130}, {"order": "spins opposed in all of the Fe–Fe pairs at 3.75 Å and none at 6.37 Å", "energy_meV_per_magnetic_atom": -126}, {"order": "parallel spins (0.4 μB on Ni)", "energy_meV_per_magnetic_atom": 0}]}, "ground_state": {"method": "r²SCAN+rVV10", "program": "dft", "energy_above_hull_meV_per_atom": 58}, "notes_on_the_results": {"notes": ["By their coarse meshes of k-points, the list's energies can be several meV off.", "Spins are opposed in all of the Fe–Fe pairs at 3.80 Å and in none at 5.37 Å. The spins form alternating (111) layers, 2.5 Å apart.", "This is the lowest state found from 18 collinear starts. The list's distances and energies, per Fe, are from rougher runs with fewer k-points, on the structure relaxed from parallel spins. With the two compared states relaxed and with the full k-points, this state lies 159 meV per Fe below parallel spins. The list leaves out further states, from −104 up."]}}